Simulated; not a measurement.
{"formula": "CsCePdCl6", "space_group": "C2", "property": "orbital make-up of the electronic states", "method": {"name": "r²SCAN+U (U = 1 eV on Ce), with Löwdin's projections of the states", "program": "dft", "known_error": "We haven't tested it with a U on an f shell, and without a U another choice of orbitals often changes a share by 10 to 60% of itself, and typically moves a centre by 0.1 eV, or by 0.3 for an early metal's d and 0.7 for a metal's p."}, "notes": ["The DFT code projects the states on free atoms' orbitals, made orthogonal by Löwdin's method, and our own script averages over energy, so counts and shares are approximate.", "A shell's centre is the mean energy of the middle 80% of its filled states, over all its element's atoms, and its marks are the means around their 10% and 90% points. Its count includes its share of the bonds, so a formally empty shell has one too.", "Energies are from the valence-band top, and states are counted down to −12 eV, or −17 for Cs 5p, Ce 5d and Cl 3p. A shell may have gaps between its marks, so its centre is a mean and needn't be a level. Weight in a distant band can pull a mark far out, and the centre too.", "The U lowers the filled states of the shell that it acts on and raises the empty ones, so these figures depend on its size.", "The shares of the highest filled and the lowest empty state are means over any states that are degenerate with them. Those within 0.3 eV can differ, since a flatter band nearby can outweigh that state.", "The rest of the states lies in shells that aren't named, such as most elements' outer s, or in no orbital, as between the atoms. Most metals' empty p shells aren't projected on, so their neighbours' counts and shares take in part of that weight.", "The empty d shell of Cs isn't projected on, so the other atoms' shares take in part of that weight.", "The d shell of Ce is wide enough to take in part of the neighbours' states, so its weight in the filled states can be too high.", "These states are calculated without spin–orbit coupling, which would split Ce 4f and Cs 5p.", "The remaining notes are on the crystal's structure and ground state.", "In our tests on UO₂, CeO₂ and CeF₃, the gap in r²SCAN+U was about 1 to 3 eV too narrow (against the measured gaps in Chen and Kaltsoyannis, J. Phys. Chem. C 126, 11426, 2022; Lukens et al., Chemical Science, 2023; and Itoh et al., Journal of Luminescence, 2009).", "r²SCAN+U can choose the wrong magnetic order, or give one to a crystal that really has none."], "caution": "The crystal's structure or ground state is in some doubt; see the notes after the results.", "structure": {"cell": {"a": 7.118, "b": 10.46, "c": 8.386, "beta": 100.15}, "sites": [["Cs", "2a", 0, 0, 0], ["Ce", "2b", 0, 0.6353, 0.5], ["Pd", "2b", 0, 0.2539, 0.5], ["Cl", "4c", 0.1674, 0.4101, 0.6615], ["Cl", "4c", 0.1865, 0.7477, 0.7693], ["Cl", "4c", 0.1786, 0.0984, 0.655]], "relaxed_in": "r²SCAN+U (U = 1 eV on Ce)", "starting_structure": "a calculated one from the Alexandria database"}, "values": {"filled_shells": {"Cs 5p": {"electrons_per_atom": 6.0, "centre_eV": -7.64, "lower_mark_eV": -7.7, "upper_mark_eV": -7.5}, "Ce 5d": {"electrons_per_atom": 1.5, "centre_eV": null, "lower_mark_eV": null, "upper_mark_eV": -2.2}, "Ce 4f": {"electrons_per_atom": 1.2, "centre_eV": -0.17, "lower_mark_eV": -2.2, "upper_mark_eV": 0.0}, "Pd 4d": {"electrons_per_atom": 8.8, "centre_eV": -2.55, "lower_mark_eV": -5.3, "upper_mark_eV": -1.1}, "Cl 3p": {"electrons_per_atom": 5.4, "centre_eV": -3.04, "lower_mark_eV": -4.9, "upper_mark_eV": -1.7}}, "shares_within_0.3_eV_of_the_valence_band_top_percent": {"Ce 4f": 98, "Cl 3p": 1}, "shares_within_0.3_eV_of_the_conduction_band_bottom_percent": {"Cl 3p": 47, "Pd 4d": 45, "Ce 5d": 2, "Ce 4f": 1, "the rest": 6}, "shares_of_the_highest_filled_state_percent": {"Ce 4f": 98, "Cl 3p": 1}, "shares_of_the_lowest_empty_state_percent": {"Cl 3p": 45, "Pd 4d": 45, "Ce 5d": 1, "Ce 4f": 1, "the rest": 7}}, "ground_state": {"method": "r²SCAN+U", "program": "dft", "energy_above_hull_meV_per_atom": 59, "magnetic_order": "antiferromagnetic"}, "notes_on_the_results": {"notes": ["Part of Ce 5d lies far down, among the s bands, which pull its lower mark down to −15.1 eV, and can pull its centre too, which comes out at −4.76 eV, so neither is given as a value.", "The highest energy at which Cs 5p holds most of the states is −7.57 eV, and the next band begins 2.00 eV above that.", "The remaining notes are on the crystal's structure and ground state.", "The electrons with a U may settle in several states, and this is the lowest that a search found in this cell."]}, "run_times": {"this_property": ["r²SCAN+U single point with density of states (18 atoms, 60 k-points, 420-point k-mesh for the density of states, spin-polarised): 14 min on 16 vCPUs (Intel Xeon)."]}}